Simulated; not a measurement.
{"formula": "Mg8NiSn2", "space_group": "Immm", "property": "plasma frequency and Fermi velocity", "method": {"name": "r²SCAN", "program": "The DFT code and BoltzTraP2 26.3.1", "known_error": "In our tests on 28 metals, its plasma frequencies missed the measured ones by 13% in the median and were mostly too high, most of all in the magnets Fe and FeSn, at 1.7 and 2.6 times the measured."}, "notes": ["BoltzTraP2 interpolated the bands from 5080 irreducible k-points. The sums over the Fermi surface are at 300 K, without spin–orbit coupling. The plasma frequency is Drude's, unscreened. All electrons are taken to have one mean free path λ, which isn't calculated. Correlations that make electrons heavier are left out."], "structure": {"cell": {"a": 4.852, "b": 6.641, "c": 14.406}, "sites": [["Mg", "4g", 0, 0.2238, 0], ["Mg", "4i", 0, 0, 0.1833], ["Mg", "8l", 0, 0.2477, 0.3711], ["Ni", "2b", 0, 0.5, 0.5], ["Sn", "4j", 0.5, 0, 0.3204]], "relaxed_in": "r²SCAN", "starting_structure": "a calculated one from the Alexandria database"}, "values": {"plasma_frequency_eV": 4.13, "rms_fermi_velocity_1e5_m_per_s": 6.71, "resistivity_times_mean_free_path_1e-16_ohm_m2": 20.6, "lowest_plasma_frequency_eV": 3.59, "highest_plasma_frequency_eV": 4.83, "resistivity_times_mean_free_path_along_best_axis_1e-16_ohm_m2": 16.2, "resistivity_times_mean_free_path_along_worst_axis_1e-16_ohm_m2": 26.6}, "ground_state": {"method": "r²SCAN", "program": "dft", "energy_above_hull_meV_per_atom": 71, "magnetic_order": "none"}, "notes_on_the_results": {"notes": ["The plasma frequency is 4.83 eV along a, 3.88 along b and 3.59 along c, with a root mean square of 4.13. On their own k-mesh, these sums have 0.31 states per eV and atom at the Fermi level.", "The resistivity times λ is 16.2 × 10⁻¹⁶ Ω m² along a, 21.7 along b and 26.6 along c, with a harmonic mean of 20.6.", "The remaining notes are on the crystal's structure and ground state.", "The crystal's relaxation began in space group C2/m with 11 atoms in the primitive cell, and ended within 0.03 Å of the higher symmetry of space group Immm."]}, "run_times": {"this_property": ["r²SCAN single point with band energies, 11 runs (11 atoms, 192 k-points): from 11 s (bands at 257 k-points) to 44 s (bands at 1,693 k-points) on 16 vCPUs (AMD EPYC), summing to 5.0 min.", "BoltzTraP2, band interpolation and Boltzmann transport, 4 runs (11 atoms): from 5 s (6 bands, 94 irreducible k-points) to 19 s (7 bands, 1,708 irreducible k-points) on 4 vCPUs (AMD EPYC), summing to 40 s.", "BoltzTraP2, band interpolation and Boltzmann transport (11 atoms, 7 bands, 5,080 irreducible k-points): 55 s on 32 vCPUs (AMD EPYC).", "Together these used 1.9 vCPU-hours."]}}